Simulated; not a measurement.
{"formula": "FeSO4·H2O", "space_group": "C2/c", "property": "the elastic constants, and the bulk, shear and Young's moduli", "method": {"name": "small strains, starting from the crystal as relaxed in revTPSS", "program": "VASP 6.6.1", "run_in": "revTPSS", "as_run": ["VASP strained the relaxed crystal, in revTPSS."], "by_quantity": ["bulk modulus: revTPSS, Hill's mean"], "in_general": "The cell is strained slightly along each independent direction, its atoms are relaxed, and the elastic constants are read from the stresses, in the ground state's own method and magnetic order. The moduli are Hill's means for a dense polycrystal at 0 K. They say how a perfect crystal gives at first, and nothing of when it yields or breaks. Our DFT code, VASP or ABINIT gives the forces and stresses, and our own scripts fit the constants to them. Outside our DFT code they also relax the atoms, and they correct VASP's stress for its cutoff."}, "notes": ["VASP strained the relaxed crystal, in revTPSS."], "values": {"bulk_modulus_in_GPa": 45, "shear_modulus_in_GPa": 23, "Young's_modulus_in_GPa": 60}, "structure": {"cell": {"a": 6.946, "b": 7.839, "c": 7.677, "beta": 115.36}, "sites": [["Fe", "4c", 0.25, 0.25, 0], ["H", "8f", 0.0882, 0.038, 0.7083], ["S", "4e", 0, 0.4176, 0.25], ["O", "4e", 0, 0.888, 0.25], ["O", "8f", 0.0189, 0.3108, 0.0997], ["O", "8f", 0.1942, 0.4697, 0.8386]], "relaxed_in": "revTPSS", "starting_structure": "a measured one from the Crystallography Open Database"}, "notes_on_the_results": {"notes": ["Elastic constants in GPa (atoms relaxed under strains of about 1%, x along a and y in the plane of a and b): C₁₁ = 121, C₁₂ = 55.0, C₁₃ = 29.3, C₂₂ = 60.9, C₂₃ = 20.1, C₃₃ = 59.1, C₄₄ = 22.3, C₅₅ = 29.7, C₆₆ = 29.4, C₁₅ = −20.8, C₂₅ = −6.0, C₃₅ = −3.6, C₄₆ = 2.1.", "A polycrystal, by Hill's mean: bulk modulus 44.6 GPa, shear modulus 23.5 GPa, Young's modulus 59.9 GPa, Poisson's ratio 0.28."]}, "run_times": {"this_calculation": ["The learned potential PET-OMat, finite-difference Hessian to precondition DFT's relaxation, 9 runs (36 atoms): 10 to 17 s each on 4 vCPUs, summing to 2.3 min.", "VASP, revTPSS relaxation in a fixed cell for the elastic constants, 9 runs (36 atoms, 48 k-points, spin-polarised): from 24 min (3 steps) to 96 min (11 steps) on 32 vCPUs, summing to 6.9 h.", "Together these used 220 vCPU-hours."]}}